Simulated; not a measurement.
{"formula": "Ba2Sn", "space_group": "Pnma", "property": "Mössbauer parameters", "of": {"nucleus": "119Sn"}, "method": {"name": "r²SCAN", "program": "dft", "known_error": "In our tests its isomer shifts missed 27 measured ones by 0.12 mm/s on average, and its splittings were typically a quarter off, and too large for tin(II)."}, "notes": ["The parameters are for atoms at rest. The splitting has the sign of eQVzz, for the excited nucleus's tabulated quadrupole moment Q of −132 mb (Stone, IAEA, INDC(NDS)-0833, 2021).", "The isomer shift is against CaSnO₃ or SnO₂, from the density at the nucleus by a straight line that is fitted to measured shifts. How well it ranks similar crystals hasn't been tested.", "Spin–orbit coupling is left out, which can move the gradients at and beside Sn. In our tests it moved some heavy elements' by next to nothing, and Bi's in Bi₂Se₃ by over half.", "The remaining notes are on the crystal's structure and ground state.", "The ground state's two gaps alone don't show whether spin–orbit coupling has inverted the bands."], "caution": "The crystal's structure or ground state is in some doubt; see the notes after the results.", "structure": {"cell": {"a": 8.816, "b": 5.674, "c": 10.655}, "sites": [["Ba", "4c", 0.02, 0.25, 0.1781], ["Ba", "4c", 0.1532, 0.25, 0.5796], ["Sn", "4c", 0.249, 0.25, 0.8976]], "relaxed_in": "r²SCAN", "starting_structure": "a calculated one from the Materials Project"}, "values": {"sites": {"Sn": {"isomer_shift_mm_per_s": 1.92, "quadrupole_splitting_mm_per_s": -0.14, "Vzz_1e21_V_per_m2": 1.58, "asymmetry": 0.47, "Vzz_axis": "at 63° to its shortest bond (to Ba)"}}}, "ground_state": {"method": "r²SCAN", "program": "dft", "energy_above_hull_meV_per_atom": 0, "magnetic_order": "none"}, "notes_on_the_results": {"notes": ["By Löwdin's projections, Sn's valence shell holds 1.40 s and 3.29 p electrons, of which the p orbital along the axis of Vzz holds 1.09 electrons, and the two across it 1.10 each on average. These counts move charge from anions to cations, so they compare only between sites with like neighbours, and to about 0.03 electron. So small an imbalance says little about the gradient. In a few test crystals an s electron was worth about +3.6 mm/s of shift, and a p electron −0.4.", "The remaining notes are on the crystal's structure and ground state.", "In r²SCAN, a gap as narrow as this crystal's is often half the real one, or less."]}, "run_times": {"this_property": ["r²SCAN single point with electric field gradients (12 atoms, 90 k-points): 12 s on 4 vCPUs (AMD EPYC).", "r²SCAN single point (12 atoms, 90 k-points): 20 s on 4 vCPUs (AMD EPYC).", "Together these used 2.1 vCPU-minutes."]}}